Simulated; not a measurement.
{"property": "capture of carriers at a defect's level", "host": "α-quartz SiO₂", "formula": "SiO2", "space_group": "P3_221", "defect": "Ga on a site of Si next to an interstitial Cu", "symbol": "Ga_Si–Cu_i", "level": "(-1/-2)", "method": "Every value is calculated by DFT, and not measured, in our plane-wave PAW DFT code. Each is under its method's name: the screened hybrid HSE06; DD-r²SCAN, which is r²SCAN with a share of 1/ε∞ = 0.417 of unscreened exact exchange; the middle-range hybrid HISS; or plain r²SCAN, whose gap is too narrow. The cell has 144 sites, on r²SCAN's lattice, with one mean-value k-point and smooth cutoffs centred on 510 eV (HSE06 and HISS) and 540 eV (DD-r²SCAN and r²SCAN). Each charge's start came from a search of many sites, shapes and spins in r²SCAN and HSE06, on an earlier build. HSE06 relaxed those starts. To find two states that a downhill path joins, one charge's structure is then given the other charge and relaxed. Each method relaxed both states at those spins, and followed each along the line through the minima, with closed shells kept unpolarised. Lower electronic states were searched for at both minima's structures, and not at the other points. The points take a looser SCF tolerance than the default, which moved a test's energy by under 0.2 meV. Where the carrier leaves its orbital on the defect, the difference of the two curves is extended as a straight line. Levels have Kumagai and Oba's correction (Phys. Rev. B 89, 195205), and count from that method's own band edges. The ions beyond the cell are added, as a second vibration that a point charge displaces, to the relaxation energies, Huang–Rhys factors, light, barriers and cross-sections. Cross-sections follow Alkauskas, Yan and Van de Walle (Phys. Rev. B 90, 075202), on each method's anharmonic curves. All take HSE06's electron–phonon coupling with the bands within 26 meV of the edge, uncorrected for the cell's charge, and a point charge's Sommerfeld factor at HSE06's harmonic mean mass. That analysis is by our own code. There is no spin–orbit coupling, dispersion term, vibrational entropy or narrowing of the gap by vibrations.", "lab_check": {"result": "This kind missed most of the marks that were set before it was compared with measurements. Only its levels passed. The figures are HSE06's, mostly for Si, Ge and GaN, and no gate oxide or silicon nitride was checked.", "levels": "Passed in HSE06 and DD-r²SCAN, and missed in the other two. 55 of 57 were found, and missed by 0.13 eV on average (10% of the gap), and by up to 0.67. DD-r²SCAN's missed by 0.13, HISS's by 0.18 and r²SCAN's by 0.28. Differences within a host missed by 0.14 eV, which is 90% of their mean size, though those over 0.2 eV had the right sign in 93% of pairs. The only three in oxides (Ga₂O₃ and ZnO) were all about 0.4 eV too shallow (34 to 71% of their depth). HSE06's gaps of GaN and AlN are 8% too narrow, and the other hybrids' 5 to 16% too wide. Oxides' gaps may be further off.", "relaxation_energies": "Missed. 20 were too large by 0.17 eV on average (53% of the measured mean), as an offset and not a factor, and the other hybrids' were larger still. In GaN about 0.07 eV of that comes from how the measured ones are defined. Changes within a host were good to 28%, and those over 0.1 eV had the right sign in 96% of pairs. Ten phonon energies were 37% too low, largely as they leave out the ions beyond the cell.", "light": "Missed. All 16 energies were too low, by 0.45 eV on average (17%; DD-r²SCAN's missed by 12% and HISS's by 11%) and by up to 1.3 in ZnO, though changes over 0.2 eV within a host all had the right sign. Ten widths in GaN were within 11% on average, but their order was unreliable.", "cross_sections": "Missed badly. 30 of 44 got a value. The 16 that release under three times their relaxation energy were off by a median factor of 10, and by up to 10⁵. The other 14 were off by a median factor of about 6,000, and by up to 10¹⁰ or more, nearly all too low, as were all 7 at attractive centres.", "barriers": "Missed. The cross-sections' own had a value for only 11, which missed by 0.02 eV on average, or as much as their size. Of the 16 classical barriers on the curves, 8 were under 0.1 eV, and the rest were 0.12 to 2.3 eV. So a high barrier or a small cross-section here doesn't show that the real capture is slow."}, "known_error": "A random sample, of 69 levels of 25 defects, was repeated in HSE06 in a cell about twice as large, at one k-point. In gaps over 2 eV the levels moved by 0.3% of the gap on average, the relaxation energies by 1.5% of their mean and the barriers by 5% of theirs. In narrower gaps those were 1.3%, 7% and 27%, the last mostly in a few cases. Cross-sections typically moved under twofold, but at worst by over 10⁵ (in Ge). By the later, fuller set of those repeats, about one in nine distances between the minima, and one in seven Huang–Rhys factors, moved by 10% or more. Searching 26 crossings in all coordinates changed their barriers by about 20% of their mean, and lowered 5 by over 0.1 eV. In a small cell, VASP's HSE06 repeated 172 sums of the two relaxation energies to 0.3% of their mean in the wider gaps, and to 0.5% in the narrower. In one more it ended in another electronic state, and was 55% higher. A barrier that rests on an extended curve is rough. Searching 61 defects again, with three times the random moves, found a lower state at 7 of their 183 stable charges (4%).", "definitions": "Q is the mass-weighted distance along the straight line from the higher charge's minimum (x = 0) to the lower's (x = 1). A charge's relaxation energy is its energy at the other's structure above its own minimum. Its phonon energy is from the cell's curvature along Q about that minimum, and its Huang–Rhys factor counts the phonons in its relaxation. A barrier on the curves is the least classical energy at which the two states meet, with the carrier at its band's edge. Tunnelling or a crossing off the line can make a real activation energy far lower, and a repulsive centre's field adds to it. Marcus's is (released − λ)²/4λ, for the mean relaxation energy λ, where the two are within twofold. A capture is inverted if it releases more than the final charge's relaxation energy. Light's energies are vertical ones, between the level and that band's edge. They're given where they lie in the gap and both charges keep the carrier on the defect, and don't show that it glows. A width is at half height, for a Gaussian. It takes one vibration along the line for all those in the cell, and so is narrower than they would give wherever soft and stiff ones both take part. A cross-section is for direct capture by many phonons alone, into one final structure, and is the coefficient over √(3kT/m), with the density-of-states mass. It leaves out capture through excited or hydrogen-like states, other vibrations, Auger capture and light, so a real one can be far larger. The carrier is taken to be in its band, though many oxides trap holes by themselves. A host's atom between the sites, with an empty site beside it, has sometimes just swung aside by about 1 Å, with its bonds whole. A small v is a vacancy.", "notes_with_values_in_HSE06_unless_they_name_another_method": ["Some of these results are doubtful; see the notes after them."], "band_gap_eV": {"HSE06": 7.82, "DD-r²SCAN": 10.58, "HISS": 8.97, "r²SCAN": 6.61}, "level_above_valence_band_eV": {"HSE06": 6.53, "DD-r²SCAN": 8.57, "HISS": 7.41, "r²SCAN": 5.6}, "distance_between_the_minima_u½Å": {"HSE06": 6.27, "DD-r²SCAN": 8.99, "HISS": 7.92, "r²SCAN": 5.57}, "longest_move_of_an_atom_Å": {"HSE06": 0.64, "DD-r²SCAN": 0.92, "HISS": 0.81, "r²SCAN": 0.57}, "part_of_each_relaxation_energy_from_ions_beyond_the_cell_eV": 0.33, "states": [{"charge": -1, "net_spin_μB": 1, "structure_in_HSE06": "One Ga lies on a 4-fold site of Si, with 4 O at 1.77 to 1.86 Å. One Cu lies between the sites, with 3 O at 1.97 to 2.55 Å and 1 Si at 2.34 Å. Those two atoms are 2.81 Å apart.", "relaxation_energy_eV": {"HSE06": 1.53, "DD-r²SCAN": 1.7, "HISS": 1.66, "r²SCAN": 1.45}, "phonon_energy_meV": {"HSE06": 15, "DD-r²SCAN": 13, "HISS": 13, "r²SCAN": 17}, "Huang_Rhys_factor": {"HSE06": 85.0, "DD-r²SCAN": 110.0, "HISS": 110.0, "r²SCAN": 67.0}}, {"charge": -2, "net_spin_μB": 0, "structure_in_HSE06": "One Ga lies on a 4-fold site of Si, with 4 O at 1.78 to 1.85 Å. One Cu lies between the sites, with 1 O at 1.94 Å and 1 Si at 2.18 Å. Those two atoms are 3.02 Å apart.", "relaxation_energy_eV": {"HSE06": 1.85, "DD-r²SCAN": 2.17, "HISS": 2.14, "r²SCAN": 1.72}, "phonon_energy_meV": {"HSE06": 20, "DD-r²SCAN": 17, "HISS": 18, "r²SCAN": 22}, "Huang_Rhys_factor": {"HSE06": 77.0, "DD-r²SCAN": 110.0, "HISS": 100.0, "r²SCAN": 67.0}}], "electron_capture": {"reaction": "Ga_Si–Cu_i(-1) + e⁻ → Ga_Si–Cu_i(-2)", "centre": "repulsive", "energy_released_eV": {"HSE06": 1.29, "DD-r²SCAN": 2.01, "HISS": 1.57, "r²SCAN": 1.01}, "barrier_on_the_curves_eV": {"HSE06": 0.04, "DD-r²SCAN": 0.0, "HISS": 0.04, "r²SCAN": 0.08}, "Marcus's_barrier_eV": {"HSE06": 0.02, "DD-r²SCAN": 0.0, "HISS": 0.01, "r²SCAN": 0.05}, "absorbed_light_that_frees_the_carrier_eV": {"HSE06": 2.82, "DD-r²SCAN": 3.71, "HISS": 3.23, "r²SCAN": 2.46}, "doubts_on_the_cross_section": "A point charge overstates the repulsion of so heavy or weakly screened a carrier.", "direct_multiphonon_cross_section_at_300_K_cm²": {"HSE06": 8.4e-19, "HISS": 1.3e-18, "r²SCAN": 1.8e-19}, "its_range_among_the_hybrids_in_decades": 0.2, "in_HSE06": {"coupling_eV_per_u½Å": 0.053, "coupling_taken_at": "Ga_Si–Cu_i(-2)", "Sommerfeld_factor_at_300_K": 3.5e-05, "coefficient_at_300_K_cm³_per_s": 1.4e-11, "cross_section_cm²": {"150 K": 2.4e-20, "450 K": 4.2e-18}, "its_activation_energy_near_300_K_eV": 0.11}}, "hole_capture": {"reaction": "Ga_Si–Cu_i(-2) + h⁺ → Ga_Si–Cu_i(-1)", "centre": "attractive", "energy_released_eV": {"HSE06": 6.53, "DD-r²SCAN": 8.57, "HISS": 7.41, "r²SCAN": 5.6}, "barrier_rests_on_an_extended_curve_in": "r²SCAN", "barrier_on_the_curves_eV": {"HSE06": "over 2.5", "DD-r²SCAN": "over 2.5", "HISS": "over 2.5", "r²SCAN": "over 2.5"}, "Marcus's_barrier_eV": {"HSE06": "over 2.5", "DD-r²SCAN": "over 2.5", "HISS": "over 2.5", "r²SCAN": "over 2.5"}, "emitted_light_eV": {"HSE06": 5.0, "DD-r²SCAN": 6.87, "HISS": 5.74, "r²SCAN": 4.15}, "its_width_at_0_K_eV": {"HSE06": 0.56, "DD-r²SCAN": 0.55, "HISS": 0.56, "r²SCAN": 0.56}, "doubts_on_the_cross_section": "In HSE06 the capture releases over three times its relaxation energy, where one vibration gives far too little, and other routes usually take over. The coupling along the line is very weak, as it is where symmetry forbids it, so other vibrations, or a band just past the edge, may carry the capture. An attractive centre often captures much faster through its hydrogen-like states.", "direct_multiphonon_cross_section_at_300_K_cm²": {"HSE06": "under 1e-24", "HISS": "under 1e-24", "r²SCAN": "under 1e-24"}, "in_HSE06": {"coupling_eV_per_u½Å": 0.0037, "coupling_taken_at": "Ga_Si–Cu_i(-1)", "Sommerfeld_factor_at_300_K": 130.0}}, "agreement_between_methods": {"the_level_lies": {"in the gap's upper half": "HSE06, DD-r²SCAN, HISS and r²SCAN"}, "the_lower_barrier_on_the_curves_is": {"the electron's": "HSE06, DD-r²SCAN, HISS and r²SCAN"}, "the_electron's_capture_is": {"not inverted": "HSE06, DD-r²SCAN, HISS and r²SCAN"}, "the_hole's_capture_is": {"inverted": "HSE06, DD-r²SCAN, HISS and r²SCAN"}, "range_of_λ_among_the_hybrids_as_percent_of_its_mean": 13}, "atoms_in_HSE06": {"orbital_that_takes_the_carrier": "By Löwdin's projections at x = 0.5 and one k-point, which can make like atoms differ, it has 36% on Cu1 (mostly s), 25% on Si1 (mostly p), 13% on O5 (mostly p) and 11% on O6 (mostly p), and 1% on the half of the atoms that is furthest from the defect.", "bonds_and_near_distances_that_change_most_Å_from_-1_to_-2": ["O5–Cu1 2.287 → 2.767", "Si1–Cu1 2.339 → 2.184", "Si1–O6 1.691 → 1.808", "Si1–O5 1.718 → 1.809", "Si1–O7 1.643 → 1.691", "Si1–O8 1.655 → 1.694"], "columns": "atom | place at x = 0, in Å from the defect's middle | move to x = 1, in Å | moments at x = 0 and 1, in μB | Bader charges likewise", "nearest_atoms": ["Ga1 | 0.35 1.26 -0.52 | -0.05 -0.10 0.02 | 0.01 0.00 | 2.06 2.06", "Cu1 | -0.35 -1.26 0.52 | -0.26 0.03 0.58 | 0.31 0.00 | 0.34 0.01", "O1 | -0.30 2.78 -1.14 | -0.04 -0.06 0.06 | 0.00 0.00 | -1.53 -1.54", "O2 | 1.98 1.41 0.19 | -0.04 -0.09 0.00 | 0.00 0.00 | -1.54 -1.54", "O3 | 0.25 -0.13 -1.69 | -0.01 0.06 -0.12 | 0.01 0.00 | -1.54 -1.55", "O4 | -0.80 0.64 0.80 | -0.06 0.04 0.06 | 0.03 0.00 | -1.53 -1.54", "O5 | -0.80 -3.42 -0.06 | 0.12 -0.21 -0.20 | 0.14 0.00 | -1.65 -1.67", "Si1 | 0.24 -3.38 1.31 | -0.10 0.11 -0.01 | 0.21 0.00 | 3.00 2.60", "O6 | 0.52 -2.59 2.78 | 0.28 -0.19 0.14 | 0.11 0.00 | -1.67 -1.67", "O7 | 1.71 -3.75 0.68 | -0.05 0.07 0.01 | 0.04 0.00 | -1.68 -1.67", "O8 | -0.29 -4.80 1.96 | -0.08 0.05 -0.03 | 0.00 0.00 | -1.67 -1.67"]}, "curves_in_HSE06": {"columns": "x | Q in u½Å | the cell's energy in eV above its own minimum, of Ga_Si–Cu_i(-1) | of Ga_Si–Cu_i(-2). Brackets mark a point that the curve leaves out, as one charge's electrons are changing their state there or before it, and a dash one that wasn't obtained.", "points": ["-1.36 | -8.54 | 2.730 | –", "-1.13 | -7.08 | 1.539 | (3.881)", "-0.80 | -5.02 | 0.646 | (2.977)", "-0.36 | -2.28 | 0.125 | 2.228", "0.00 | 0.00 | 0.000 | 1.517", "0.17 | 1.04 | 0.029 | 1.145", "0.33 | 2.09 | 0.119 | 0.781", "0.50 | 3.13 | 0.278 | 0.460", "0.67 | 4.18 | 0.509 | 0.211", "0.83 | 5.22 | 0.814 | 0.054", "1.00 | 6.27 | 1.193 | 0.000", "1.27 | 7.96 | 1.958 | 0.143", "1.55 | 9.73 | 2.954 | 0.595", "1.85 | 11.62 | 4.211 | 1.388", "2.18 | 13.66 | 5.790 | 2.585"]}, "host_crystal": {"primitive_cell_Å": ["4.9192 0.0000 0.0000", "-2.4596 4.2602 0.0000", "0.0000 0.0000 5.4160"], "supercell_matrix": [[-2, 1, 0], [-2, -3, 0], [2, 1, 2]], "nearest_image_Å": 13, "means_over_directions_in_r²SCAN": {"optical_permittivity": 2.4, "static_permittivity": 4.5, "mean_longitudinal_optical_phonon_meV": 124}, "masses_of_one_band_and_valley_in_HSE06": {"electron": {"density_of_states": 0.49, "harmonic_mean": 0.49}, "hole": {"density_of_states": 4.2, "harmonic_mean": 3.0}}}, "notes_on_the_results": {"notes_with_values_in_HSE06_unless_they_name_another_method": ["Ga_Si–Cu_i(-1) is never the lowest charge (a negative U), by at least 0.81 eV: 0 and -2 are equal at 6.71 eV from the valence band's edge.", "This Ga_Si–Cu_i(-2) lies 0.63 eV above the lowest that was found at that charge, and so is metastable. The level between the two charges' lowest states is at 5.90 eV from the valence band's edge.", "In the search for starts this pair at -2 lay above its separated parts at every Fermi level, so there it isn't bound, and would last only while they can't move.", "In HSE06, DD-r²SCAN and HISS an atom moves by over 0.6 Å, so one straight vibration describes the change only roughly.", "In DD-r²SCAN an atom ended over 0.25 Å from its start, so the values are for another structure than HSE06's.", "A level that involves a strongly relaxed state can depend on the cell. "]}, "run_times": ["HSE06 relaxation and search for lower electronic states in our DFT code, 4 runs (145 atoms): 20 to 28 s each on one H100.", "HSE06 in our DFT code: both charges' relaxations, the points of both curves, and the searches for lower electronic states (145 atoms): 186 s on one H100.", "HSE06 relaxation of the perfect supercell, and band edges in the primitive cell, in our DFT code (144 atoms): 15 s on one H200.", "HSE06 electron–phonon couplings with the band edges in our DFT code (145 atoms): 116 s on one H100.", "DD-r²SCAN in our DFT code: both charges' relaxations, the points of both curves, and the searches for lower electronic states (145 atoms): 300 s on one H100.", "DD-r²SCAN relaxation of the perfect supercell, and band edges in the primitive cell, in our DFT code (144 atoms): 14 s on one H200.", "HISS in our DFT code: both charges' relaxations, the points of both curves, and the searches for lower electronic states (145 atoms): 282 s on one H100.", "HISS relaxation of the perfect supercell, and band edges in the primitive cell, in our DFT code (144 atoms): 24 s on one H200.", "r²SCAN in our DFT code: both charges' relaxations, the points of both curves, and the searches for lower electronic states (145 atoms): 738 s on 32 vCPUs (AMD EPYC 9755).", "r²SCAN relaxation of the perfect supercell, and band edges in the primitive cell, in our DFT code (144 atoms): 10 s on 32 vCPUs (AMD EPYC)."]}